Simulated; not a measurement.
{"formula": "Zr3CN2", "space_group": "P-3m1", "property": "surface energy and work function", "of": {"face": "(1 0 -1 1)", "terminations": ["half a plane of N, with Zr at 0.42 Å and C at 0.88 Å beneath it as cut", "half a plane of N, with Zr at 0.46 Å and N at 0.92 Å beneath it as cut"]}, "method": {"name": "r²SCAN on a slab", "program": "dft", "known_error": "In our r²SCAN tests, work functions were 0.2 eV too low on average and up to 0.7 (37 faces of 16 crystals), and five elements' mean surface energies within 21% of measurement; compounds' are untested."}, "notes": ["The surface stress is rough: in our test on one face of a metal, it went from 0.8 to 1.9 N/m with the mesh and the thickness.", "The cut leaves half of one plane on each side, and a face that ends in a whole plane can have very different values.", "The cut breaks 39.5 Zr–Zr (3.25 to 3.29 Å), 17.9 Zr–N (2.29 to 2.35 Å) and 7.2 Zr–C (2.31 Å) bonds per nm², for the two new faces together.", "The slab's two sides differ, so its energy and stress are their means, and any pair of numbers is in the order of the terminations.", "The slab is bare and stoichiometric. A learned potential (PET-OMat) chose its cut and starting positions, from which r²SCAN relaxed it, with its middle held. A reconstruction may have been missed, and no other thickness was tried."], "caution": "The crystal's structure or ground state is in some doubt; see the notes after the results.", "values": {"mean_surface_energy_J_per_m2": 2.12, "work_function_eV": [3.18, 3.08], "mean_tensile_surface_stress_averaged_over_directions_N_per_m": 1.0, "outer_atoms_move_out_from_slab_middle_A": [{"N": -0.2}, {"N": -0.18}]}, "structure": {"cell": {"a": 3.274, "c": 8.022}, "sites": [["Zr", "1a", 0, 0, 0], ["Zr", "2d", "1/3", "2/3", 0.3354], ["C", "1b", 0, 0, 0.5], ["N", "2d", "1/3", "2/3", 0.8393]], "relaxed_in": "r²SCAN", "starting_structure": "a calculated one, made by putting other elements into a structure from the Materials Project or the Crystallography Open Database and relaxing it with the learned potential PET-OMat", "slab": {"atoms": 60, "thickness_A": 13.4, "surface_cell": {"a": 6.55, "b": 8.66, "gamma": 79.1}}}, "ground_state": {"method": "r²SCAN", "program": "dft", "energy_above_hull_meV_per_atom": 14, "magnetic_order": "none"}, "notes_on_the_results": {"notes": ["Another cut of this face gives 2.21 J/m², as the mean of its two sides.", "Another cut of this face gives 2.22 J/m².", "The remaining notes are on the crystal's structure and ground state.", "The crystal lies 14 meV per atom above another structure of this formula, one from Alexandria in space group Immm."]}, "run_times": {"this_property": ["The learned potential PET-OMat, first guess at the structure, which DFT may not use (6 atoms): 6 s on 4 vCPUs (Intel Xeon).", "The learned potential PET-OMat, screening and relaxations of candidate slabs, 3 runs (at most 112 atoms): from 21 s (1 face) to 2.0 min (14 faces) on 16 vCPUs, summing to 3.1 min.", "r²SCAN relaxation in a fixed cell (30 atoms, 44 k-points, cell with vacuum, 6 steps): 2.4 min on 4 vCPUs (Intel Xeon Platinum 8488C).", "r²SCAN relaxation in a fixed cell, 5 runs (cell with vacuum): from 9 s (12 atoms, 121 k-points, 5 steps) to 3.0 min (60 atoms, 30 k-points, 7 steps) on 16 vCPUs (AMD EPYC), summing to 6.6 min.", "r²SCAN single point, 5 runs: from 13 s (6 atoms, 2,601 k-points) to 62 s (6 atoms, 2,856 k-points) on 4 vCPUs, summing to 3.6 min.", "r²SCAN single point, 6 runs: from 22 s (12 atoms, 1,530 k-points) to 94 s (60 atoms, 63 k-points, cell with vacuum) on 16 vCPUs (AMD EPYC), summing to 5.4 min.", "Together these used 4.4 vCPU-hours.", "These runs were for 6 cuts of its faces together."]}}